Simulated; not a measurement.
{"formula": "BaLa5In4", "space_group": "P4/mmm", "property": "plasma frequency and Fermi velocity", "method": {"name": "r²SCAN", "program": "The DFT code and BoltzTraP2 26.3.1", "known_error": "In our tests on 28 metals, its plasma frequencies missed the measured ones by 13% in the median and were mostly too high, most of all in the magnets Fe and FeSn, at 1.7 and 2.6 times the measured."}, "notes": ["BoltzTraP2 interpolated the bands from 429 irreducible k-points. The sums over the Fermi surface are at 300 K, without spin–orbit coupling. The plasma frequency is Drude's, unscreened. All electrons are taken to have one mean free path λ, which isn't calculated. Correlations that make electrons heavier are left out."], "values": {"plasma_frequency_eV": 2.28, "rms_fermi_velocity_1e5_m_per_s": 3.32, "resistivity_times_mean_free_path_1e-16_ohm_m2": 38.2, "lowest_plasma_frequency_eV": 0.96, "highest_plasma_frequency_eV": 2.7, "resistivity_times_mean_free_path_along_best_axis_1e-16_ohm_m2": 27.7, "resistivity_times_mean_free_path_along_worst_axis_1e-16_ohm_m2": 159}, "structure": {"cell": {"a": 3.956, "c": 22.305}, "sites": [["Ba", "1a", 0, 0, 0], ["La", "1d", 0.5, 0.5, 0.5], ["La", "2h", 0.5, 0.5, 0.1489], ["La", "2h", 0.5, 0.5, 0.3233], ["In", "2g", 0, 0, 0.2317], ["In", "2g", 0, 0, 0.4116]], "relaxed_in": "r²SCAN", "starting_structure": "a calculated one from the Alexandria database"}, "ground_state": {"method": "r²SCAN", "program": "dft", "energy_above_hull_meV_per_atom": 90, "magnetic_order": "none"}, "notes_on_the_results": {"notes": ["The plasma frequency is 2.70 eV in the ab plane and 0.96 along c, with a root mean square of 2.28. On their own k-mesh, these sums have 0.63 states per eV and atom at the Fermi level.", "The resistivity times λ is 27.7 × 10⁻¹⁶ Ω m² in the ab plane and 159 along c, with a harmonic mean of 38.2."]}, "run_times": {"this_property": ["r²SCAN single point with band energies (10 atoms, 128 k-points, bands at 44 k-points): 33 s on 4 vCPUs (Intel Xeon).", "r²SCAN single point with band energies, 6 runs (10 atoms, 128 k-points): from 15 s (bands at 77 k-points) to 52 s (bands at 429 k-points) on 16 vCPUs, summing to 3.2 min.", "BoltzTraP2, band interpolation and Boltzmann transport, 4 runs (10 atoms, 11 bands): from 3 s (44 irreducible k-points) to 5 s (429 irreducible k-points) on 4 vCPUs (AMD EPYC), summing to 14 s.", "Together these used 54 vCPU-minutes."]}}